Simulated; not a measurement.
{"formula": "V3Si", "space_group": "Pm-3n", "property": "relaxed structure and ground state", "method": {"name": "RPBE", "program": "dft", "in_general": "The crystal is relaxed with density functional theory in a plane-wave PAW code, using RPBE, a GGA functional, with spin. DFT starts from a learned potential's guess (PET-MAD or PET-OMat) where that lies near the starting structure, and from the starting structure too where the guess goes far. A few collinear magnetic orders are tried wherever a moment survives, and the relaxation keeps the starting symmetry unless such an order lowers it. All this is at 0 K, for perfectly ordered crystals, without zero-point energy, spin–orbit coupling, a Hubbard U or long-range dispersion forces."}, "structure": {"cell": {"a": 4.734}, "sites": [["V", "6c", 0.25, 0, 0.5], ["Si", "2a", 0, 0, 0]], "relaxed_in": "RPBE", "starting_structure": "a measured one from the Crystallography Open Database", "before_relaxation": {"space_group": "Pm-3n", "cell": {"a": 4.732}, "sites": [["V", "6c", 0.25, 0, 0.5], ["Si", "2a", 0, 0, 0]]}}, "values": {"volume_Å3_per_atom": 13.26, "density_g_per_cm3": 5.66, "formation_energy_eV_per_atom": -0.449, "band_gap_eV": 0.0, "magnetic_order": "none"}, "measured": ["Measured at an unlisted temperature: a = 4.732 Å (Kitchingman et al., Journal of Applied Crystallography 12, 473, 1979; COD 2300555). The relaxed volume is 0.1% larger."], "notes_on_the_results": {"notes": ["Relaxed V₃Si: space group Pm-3n, 8 atoms in the primitive cell, 13.26 Å³ per atom, 5.66 g/cm³", "Neighbours: V has 10 V (2 at 2.37 and 8 at 2.90 Å) and 4 Si at 2.65 Å. Si has 12 V at 2.65 Å [icosahedron].", "Formation energy: −0.449 eV per atom, from bcc V (space group Im-3m) and Si (space group Fd-3m).", "Magnetism: no moments. No lower state came from starting with parallel or opposed spins.", "Band gap (RPBE): none, so it is a metal. The density of states at the Fermi level, averaged over about 0.1 eV, is 1.92 per eV per atom."]}, "run_times": {"this_calculation": ["RPBE single point, 11 runs: from 2 s (8 atoms, 432 k-points, light settings) to 92 s (16 atoms, 250 k-points, spin-polarised, light settings) on 4 vCPUs (AMD EPYC), summing to 4.1 min.", "RPBE single point (16 atoms, 6×6×6 k-mesh, spin-polarised, light settings): 13 s on 16 vCPUs (AMD EPYC).", "RPBE relaxation (8 atoms, 500 k-points, 4 steps): 9 s on 4 vCPUs (AMD EPYC).", "RPBE single point with band energies, 2 runs (8 atoms, 500 k-points, bands at 85 k-points): 5 to 8 s each on 4 vCPUs.", "Together these used 21 vCPU-minutes."]}}